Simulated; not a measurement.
{"formula": "BaLa2In2O7", "space_group": "P4_2/mnm", "property": "spin–orbit splittings at the band edges", "method": {"name": "r²SCAN with spin–orbit coupling", "program": "dft", "known_error": "In our tests on 11 semiconductors with no atom heavier than tellurium, r²SCAN's split-off energies were typically 5% under the measured ones (in Carrier and Wei, arXiv:cond-mat/0403409), while its gaps are usually too narrow, and its spin splittings have had only one test against measurement (Sakano et al., arXiv:1205.3005)."}, "notes": ["The bands, and so the gap, were made self-consistent with spin–orbit coupling, with no atom moved.", "The crystal has an inversion, which with time reversal keeps every level twofold, so no band's spins are split.", "The remaining notes are on the crystal's structure and ground state.", "The gap in r²SCAN is typically 20 to 30% too narrow, by our tests."], "values": {"r²SCAN_gap_without_the_coupling_eV": 3.27, "r²SCAN_gap_with_the_coupling_eV": 3.27, "valence_top_at": "Γ", "conduction_bottom_at": "Γ", "valence_spin_splitting_meV": 0, "valence_spin_splitting_coefficient_α_eV_Å": 0, "conduction_spin_splitting_meV": 0, "conduction_spin_splitting_coefficient_α_eV_Å": 0}, "structure": {"cell": {"a": 5.942, "c": 20.798}, "sites": [["Ba", "4f", 0.2421, 0.2421, 0], ["La", "8j", 0.2257, 0.2257, 0.1846], ["In", "8j", 0.2424, 0.2424, 0.3989], ["O", "4e", 0, 0, 0.0914], ["O", "4e", 0, 0, 0.3679], ["O", "4g", 0.2969, 0.7031, 0], ["O", "8h", 0, 0.5, 0.1131], ["O", "8j", 0.3136, 0.3136, 0.29]], "relaxed_in": "r²SCAN", "starting_structure": "a measured one from the Crystallography Open Database"}, "ground_state": {"method": "r²SCAN", "program": "dft", "energy_above_hull_meV_per_atom": 0, "magnetic_order": "none"}, "notes_on_the_results": {"notes": ["Without the coupling, neither edge is a threefold level that lies clear of the other bands, so no split-off energy is given."]}, "run_times": {"this_property": ["r²SCAN+SOC single point with band energies (48 atoms, 16 k-points, with a search for the band edges over many further k-points): 68 s on 16 vCPUs (AMD EPYC)."]}}